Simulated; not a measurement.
{"reaction": "Si(nBu)(OMe)3 → Si(OMe)3 + nBu", "what": "Loss of nBu from butyltrimethoxysilane as a radical, in the gas", "ligands": {"nBu": "butyl", "OMe": "methoxo"}, "about": "Each species is calculated as one uncharged molecule in vacuum, in its lowest form found, whatever its form in a real solid, liquid or vapour. Molecules are chosen to fill series, and some have never been made.", "series": ["Loss of X from Si(OMe)3X as a radical, in the gas", "Loss of nBu from Si(nBu)Z3 as a radical, in the gas"], "method": {"program": "The DFT code, in Gaussian basis sets, with all electrons and scalar relativity (X2C).", "structures": "Shapes, conformers and spins were searched with the learned potential OrbMol-v2. The lowest few of each spin were then relaxed in PBE0-D3(BJ), which also gave the harmonic vibrations. That used x2c-TZVPPall on C and H, and the energies' basis on other atoms.", "energies": "Single points on those structures, each with a search for lower electronic states, in x2c-TZVPPall (quadruple zeta from K on) with added diffuse functions, and with no counterpoise correction. Open shells are unrestricted, and so is a singlet where that lowers it. Each species has the spin that is lowest in ωB97M-V, which is the main method. ωB97M(2) is a double hybrid.", "CCSD(T)": "On restricted Hartree–Fock orbitals, in x2c-TZVPPall, plus MP2's change on going to x2c-QZVPPall with added diffuse functions. Hf to Hg instead have cc-pwCVTZ-PP and cc-pwCVQZ-PP, with core potentials. The valence is correlated, with any shells just under it, and the rest is frozen. It isn't extrapolated to a complete basis.", "thermal_terms": "An ideal gas at 1 bar, of rigid rotors with PBE0-D3(BJ)'s unscaled harmonic vibrations. The entropy of modes under about 100 cm⁻¹ is damped by Grimme's formula. Only one conformer counts, so entropies and free energies of floppy molecules are rough. All the methods share these terms, and the spin–orbit shift.", "charges_and_bond_orders": "Intrinsic charges and spin populations come from the DFT code's own form of intrinsic atomic orbitals, and bond orders are Wiberg–Mayer indices in similar orbitals.", "spin_orbit_coupling": "Only degenerate radicals' first-order lowering is counted, from their PBE0 orbitals, or for a free atom from the DFT code's built-in PBE atom."}, "check_against_measurements": "On 36 measured main-group bond enthalpies (nearly all to H, halogens or alkyls, and none of them to Ga or In), ωB97M-V is off by a mean of 10 kJ/mol (3.1%), and passes the marks that were set beforehand. Its changes between like molecules are 18% off, and 40 of the 40 clear ones have the right sign. The other methods' mean errors are PBE0-D3(BJ) 4.7% on 39, r²SCAN-D4 5.4% on 39, ωB97M(2) 3.3%, CCSD(T) 3.3% on 38. Cases that the two ωB97M functionals were probably fitted to don't count for those.", "check_of_the_search": "Of 139 random reactions that were searched again, with 2.5 times the effort and other random starts, 0 of 263 species and 2 of 32 saddles came out over 4 kJ/mol lower. The largest fall in a barrier was 41 kJ/mol (13%). The reaction enthalpies moved by a mean of 0.1 kJ/mol (0.04%). That leaves out 1 whose repeat hadn't ended.", "products_less_reactants": {"enthalpy_at_298_K_kJ_per_mol": {"ωB97M-V": 400.4, "PBE0-D3(BJ)": 374.6, "r²SCAN-D4": 355.4, "ωB97M(2)": 397.3, "CCSD(T)": 393.3}, "agreement": "The 5 values agree on its sign. They span 45 kJ/mol, or 11% of ωB97M-V's.", "its_parts_kJ_per_mol": {"ωB97M-V electronic energy": 414.9, "spin–orbit shift": 0.0, "PBE0-D3(BJ) zero-point energy": -17.8, "heating to 298 K": 3.3}, "PBE0-D3(BJ)_entropy_at_298_K_J_per_mol_K": 203, "ωB97M-V_Gibbs_energy_at_1_bar_kJ_per_mol": {"298 K": 340, "500 K": 297, "700 K": 254}, "D3(BJ)_dispersion's_part_of_PBE0's_value_kJ_per_mol": 16.7}, "the_broken_bond_in_PBE0-D3(BJ)": {"ligand": "nBu", "distances_Å": {"Si–C": 1.853}, "bond_order": 0.81, "relaxed_force_constant_N_per_m": 303, "ligand's_intrinsic_charge_e": -0.31, "ligand's_Bader_charge_e": -0.69, "electronic_energy_to_part_the_unrelaxed_fragments_kJ_per_mol": 429, "their_relaxation_afterwards_kJ_per_mol": {"the rest": -4, "the ligand": -36}}, "ceilings_on_the_rate": {"method": "A rough ceiling, as no path was searched: the equilibrium constant, times the rate at which the two products would rejoin if every collision of hard spheres 5 Å across did so, and at most kT/h. A barrier to rejoining, a change of spin or the need to line up makes the real rate lower, perhaps by powers of ten. It's the forward rate alone, in the high-pressure limit, so a small molecule at a reactor's pressure can be far slower, and a surface far faster. The rates aren't checked against measurements, and an error of 10 kJ/mol changes one 8-fold at 300 °C. The methods share their entropies, whose error can be tenfold too, and isn't in the spread.", "200 °C": {"log10_of_the_rate_per_s": {"ωB97M-V": -23.6, "PBE0-D3(BJ)": -20.8, "r²SCAN-D4": -18.7, "ωB97M(2)": -23.3, "CCSD(T)": -22.9}, "spread_across_methods_in_powers_of_ten": 5.0, "in_ωB97M-V": {"set_by": "the products' parting", "ΔH_kJ_per_mol": 400, "log10_of_the_prefactor_of_exp(−ΔH/RT)_per_s": 20.5}}, "300 °C": {"log10_of_the_rate_per_s": {"ωB97M-V": -15.9, "PBE0-D3(BJ)": -13.5, "r²SCAN-D4": -11.8, "ωB97M(2)": -15.6, "CCSD(T)": -15.3}, "spread_across_methods_in_powers_of_ten": 4.1, "in_ωB97M-V": {"set_by": "the products' parting", "ΔH_kJ_per_mol": 400, "log10_of_the_prefactor_of_exp(−ΔH/RT)_per_s": 20.5}}, "400 °C": {"log10_of_the_rate_per_s": {"ωB97M-V": -10.5, "PBE0-D3(BJ)": -8.5, "r²SCAN-D4": -7.0, "ωB97M(2)": -10.2, "CCSD(T)": -9.9}, "spread_across_methods_in_powers_of_ten": 3.5, "in_ωB97M-V": {"set_by": "the products' parting", "ΔH_kJ_per_mol": 399, "log10_of_the_prefactor_of_exp(−ΔH/RT)_per_s": 20.5}}}, "species": [{"species": "Si(nBu)(OMe)3", "name": "butyltrimethoxysilane", "formula": "C7H18O3Si", "spin": "singlet", "starts_relaxed": {"by the learned potential": 48, "by DFT, until clearly higher": 3}, "in_PBE0-D3(BJ)": {"bonds_to_the_centre": [{"ligand": "nBu", "count": 1, "distances_Å": {"Si–C": 1.853}, "bond_order": 0.81, "relaxed_force_constant_N_per_m": 303, "ligand's_intrinsic_charge_e": -0.31}, {"ligand": "OMe", "count": 2, "distances_Å": {"Si–O": 1.632}, "bond_order": 0.78, "relaxed_force_constant_N_per_m": 478, "ligand's_intrinsic_charge_e": -0.46}, {"ligand": "OMe", "count": 1, "distances_Å": {"Si–O": 1.644}, "bond_order": 0.74, "relaxed_force_constant_N_per_m": 448, "ligand's_intrinsic_charge_e": -0.47}], "angles_degrees": {"C–Si–O": [106, 112, 114], "O–Si–O": [105, 108, 112]}, "centre's_charge_e": {"intrinsic": 1.69, "Bader": 3.17}, "dipole_moment_D": 1.15, "highest_filled_level_eV": -7.78, "orbital_gap_eV": 7.58, "zero_point_energy_kJ_per_mol": 660.0, "entropy_at_298_K_J_per_mol_K": 543, "strongest_harmonic_infrared_bands_[cm⁻¹,km/mol]": [[854, 119], [1147, 494], [1164, 126], [1215, 235], [3027, 142]], "atoms_Å": "Si 0.000 0.000 0.000; C -3.907 2.762 2.435; C -3.190 1.425 2.373; C -2.065 1.402 1.349; C -1.335 0.063 1.283; H -4.347 3.018 1.468; H -3.216 3.566 2.702; H -4.710 2.756 3.174; H -3.905 0.631 2.134; H -2.781 1.176 3.357; H -2.474 1.655 0.364; H -1.352 2.199 1.588; H -0.887 -0.174 2.253; H -2.048 -0.746 1.082; C 1.795 -1.880 -0.650; O 0.673 -1.483 0.105; H 1.601 -1.806 -1.725; H 2.668 -1.266 -0.412; H 2.019 -2.919 -0.407; C -1.660 -0.430 -2.065; O -0.594 0.296 -1.504; H -2.594 -0.258 -1.519; H -1.458 -1.506 -2.073; H -1.800 -0.097 -3.095; C 1.215 2.412 -0.319; O 1.176 1.110 0.212; H 0.784 2.450 -1.323; H 2.257 2.732 -0.370; H 0.671 3.112 0.323"}}, {"species": "Si(OMe)3", "name": "trimethoxosilicon", "formula": "C3H9O3Si", "spin": "doublet", "⟨S²⟩_in_ωB97M-V": 0.751, "starts_relaxed": {"by the learned potential": 32, "by DFT, until clearly higher": 2}, "in_PBE0-D3(BJ)": {"bonds_to_the_centre": [{"ligand": "OMe", "count": 3, "distances_Å": {"Si–O": 1.635}, "bond_order": 0.82, "relaxed_force_constant_N_per_m": 456, "ligand's_intrinsic_charge_e": -0.45}], "angles_degrees": {"O–Si–O": [108]}, "centre's_charge_e": {"intrinsic": 1.34, "Bader": 2.45}, "centre's_intrinsic_spin_population": 0.73, "dipole_moment_D": 0.55, "highest_filled_level_eV": -5.62, "orbital_gap_eV": 3.81, "zero_point_energy_kJ_per_mol": 335.6, "entropy_at_298_K_J_per_mol_K": 427, "strongest_harmonic_infrared_bands_[cm⁻¹,km/mol]": [[823, 181], [1141, 726], [1209, 246], [3029, 204], [3098, 80]], "atoms_Å": "Si 0.000 0.000 0.000; C 1.445 -1.307 1.879; O 1.193 -0.985 0.527; H 1.682 -0.411 2.458; H 2.299 -1.983 1.908; H 0.588 -1.808 2.337; C 0.248 -0.805 -2.572; O 0.193 0.224 -1.608; H 0.373 -0.341 -3.551; H 1.093 -1.473 -2.386; H -0.674 -1.394 -2.581; C -0.594 2.602 0.453; O 0.165 1.447 0.743; H -0.453 2.915 -0.584; H -1.661 2.433 0.629; H -0.255 3.400 1.113"}}, {"species": "nBu", "name": "butyl radical", "formula": "C4H9", "smiles": "[CH2]CCC", "spin": "doublet", "⟨S²⟩_in_ωB97M-V": 0.753}], "run_times": ["search over shapes, conformers and spins, with the learned potential OrbMol-v2, 3 runs (13 to 29 atoms): 29 to 137 s each on 4 vCPUs (AMD EPYC).", "PBE0-D3(BJ) relaxations and vibrations, in the DFT code (29 atoms): 199 s on 16 vCPUs (AMD EPYC).", "single points in four functionals, with PBE0's charges and bond orders, in the DFT code (29 atoms): 131 s on 16 vCPUs (AMD EPYC).", "PBE0-D3(BJ) relaxations and vibrations, in the DFT code (16 atoms): 60 s on 8 vCPUs (AMD EPYC).", "single points in four functionals, with PBE0's charges and bond orders, in the DFT code (16 atoms): 38 s on 8 vCPUs (AMD EPYC).", "PBE0-D3(BJ) relaxations and vibrations, in the DFT code (13 atoms): 25 s on 4 vCPUs (AMD EPYC).", "single points in four functionals, with PBE0's charges and bond orders, in the DFT code (13 atoms): 35 s on 4 vCPUs (AMD EPYC).", "CCSD(T) in a triple-zeta basis, and MP2 in a quadruple-zeta one, in the DFT code (29 atoms): 39 s on one H200.", "CCSD(T) in a triple-zeta basis, and MP2 in a quadruple-zeta one, in the DFT code (16 atoms): 532 s on 16 vCPUs (AMD EPYC).", "CCSD(T) in a triple-zeta basis, and MP2 in a quadruple-zeta one, in the DFT code (13 atoms): 103 s on 8 vCPUs (AMD EPYC).", "PBE0-D3(BJ) single points of the two unrelaxed fragments, in the DFT code (16 atoms): 6 s on 8 vCPUs (AMD EPYC)."]}